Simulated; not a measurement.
{"formula": "Li4MnF7", "space_group": "P-1", "property": "relaxed structure and formation energy", "method": {"name": "r²SCAN+U (U = 1.7 eV on Mn)", "program": "dft", "known_error": "On oxides and halides with a U in our tests, it missed measured formation enthalpies by 0.03 eV per atom and volumes by 1% on average. Its competing phases and elements may have used any of our builds. Put on one zero, their energies agreed within 0.13 meV per atom in nine of ten, but about one magnetic run in fifty ended in another state."}, "notes": ["A learned potential took the relaxation's first steps, and DFT finished it. No distortion of lower symmetry was looked for, except any that an order of spins or orbitals brings, so the crystal may be unstable against one.", "The hull is built from a list of measured and predicted phases of these elements, in the same method. Most of those were relaxed by a learned potential and then loosely by DFT, which in a few left the potential's cell as it was.", "The energies of the metals with a U, and of O₂, F₂ and Cl₂, each have a shift that is fitted to measured formation enthalpies.", "In our tests on fluorides of Cr and Co, the method favoured the metal's higher valence by about 0.2 eV per metal atom, which bears on the energy above the hull.", "A label such as Li1 counts that element's sites, in the structure's order.", "The formation energy is relative to bcc Li, Mn's fitted energy and F₂'s fitted energy.", "In our tests on five chlorides and bromides, the gap in r²SCAN with a U was up to 1.5 eV too narrow. We have tested no fluoride, whose gap may be several eV too narrow.", "r²SCAN+U can choose the wrong magnetic order, or give one to a crystal that really has none."], "caution": "Some of these results are doubtful; see the notes after them.", "structure": {"cell": {"a": 5.523, "b": 6.852, "c": 7.353, "alpha": 63.23, "beta": 69.7, "gamma": 76.21}, "sites": [["Li", "2i", 0.1524, 0.5418, 0.3121], ["Li", "2i", 0.162, 0.554, 0.8022], ["Li", "2i", 0.4746, 0.7187, 0.8766], ["Li", "2i", 0.4866, 0.7114, 0.3518], ["Mn", "1a", 0, 0, 0], ["Mn", "1b", 0, 0, 0.5], ["F", "2i", 0.073, 0.6783, 0.018], ["F", "2i", 0.107, 0.8775, 0.257], ["F", "2i", 0.175, 0.2473, 0.3034], ["F", "2i", 0.2251, 0.476, 0.5658], ["F", "2i", 0.2984, 0.8435, 0.5701], ["F", "2i", 0.3414, 0.0232, 0.8482], ["F", "2i", 0.4885, 0.4347, 0.8463]], "relaxed_in": "r²SCAN+U (U = 1.7 eV on Mn)", "before_relaxation": {"source": "a calculated one from the Materials Project", "space_group": "P-1", "cell": {"a": 5.701, "b": 7.042, "c": 7.494, "alpha": 62.7, "beta": 69.53, "gamma": 76.39}, "sites": [["Li", "2i", 0.154, 0.5311, 0.3133], ["Li", "2i", 0.1679, 0.5446, 0.8074], ["Li", "2i", 0.4662, 0.7243, 0.8757], ["Li", "2i", 0.4835, 0.7106, 0.3517], ["Mn", "1a", 0, 0, 0], ["Mn", "1b", 0, 0, 0.5], ["F", "2i", 0.0773, 0.6758, 0.018], ["F", "2i", 0.0996, 0.8842, 0.2544], ["F", "2i", 0.1827, 0.2418, 0.3072], ["F", "2i", 0.225, 0.4777, 0.566], ["F", "2i", 0.2918, 0.838, 0.5709], ["F", "2i", 0.3399, 0.0252, 0.8472], ["F", "2i", 0.4923, 0.433, 0.8459]]}}, "values": {"formation_energy_eV_per_atom": -3.038, "energy_above_hull_meV_per_atom": 26, "band_gap_eV": 1.99, "gap_is_direct": false, "least_direct_gap_eV": 2.04, "density_g_per_cm3": 3.09, "volume_Å3_per_atom": 9.66, "magnetic_order": "ferrimagnetic", "kind_of_order_is_decided_in_this_method": true, "net_moment_μB_per_formula_unit": 0.0, "dimensions_of_bonding": 3, "is_polar": false, "nearest_neighbours_Å": {"Mn–F": 1.83, "Li–F": 1.87}, "neighbours": {"Li1 and Li2": "6 F at 1.87 to 2.18 Å [LiF₆ octahedron, uneven bonds, angles 75 to 107°]", "Li3": "6 F (5 at 1.89 to 2.12 and 1 at 2.48 Å) [LiF₆ octahedron, uneven bonds, angles 76 to 106°]", "Li4": "6 F at 1.88 to 2.31 Å [LiF₆ octahedron, uneven bonds, angles 78 to 108°]", "Mn1": "6 F (2 at 1.83, 2 at 1.93 and 2 at 2.10 Å) [MnF₆ octahedron, uneven bonds, angles 85 to 95°]", "Mn2": "6 F (2 at 1.84, 2 at 1.87 and 2 at 2.15 Å) [MnF₆ octahedron, uneven bonds, angles 87 to 93°]", "F1": "4 Li at 1.97 to 2.12 Å and 1 Mn at 2.10 Å", "F2": "2 Mn at 1.93 and 2.15 Å and 2 Li at 2.12 and 2.31 Å", "F3": "1 Mn at 1.87 Å and 3 Li (1 at 1.93, 1 at 2.02 and 1 at 2.18 Å)", "F4 and F7": "5 Li at 1.87 to 2.10 Å", "F5": "1 Mn at 1.84 Å and 3 Li (1 at 2.04, 1 at 2.05 and 1 at 2.48 Å)", "F6": "1 Mn at 1.83 Å and 2 Li at 1.95 and 1.98 Å"}, "shortest_distances_of_other_pairs_Å": {"Li–Li": 2.49, "Li–Mn": 2.99, "Mn–Mn": 3.68}, "lowest_mixture_of_other_formulas": [{"formula": "Li2MnF5", "space_group": "C2/c", "share_of_atoms": 0.667, "formation_energy_eV_per_atom": -3.005, "structure_is_from": "the Materials Project"}, {"formula": "LiF", "space_group": "Fm-3m", "share_of_atoms": 0.333, "formation_energy_eV_per_atom": -3.182, "structure_is_from": "the Materials Project"}], "energy_above_that_mixture_meV_per_atom": 26}, "notes_on_the_results": {"notes": ["Through their 6 F, Li1 and Li2 each share faces with 2 Li, edges with 3 Li and 1 Mn, and corners with 6 Li (Li–F–Li 121 to 147°) and 2 Mn. Through their 6 F, Li3 and Li4 each share a face with 1 Li, edges with 3 Li and 1 Mn, and corners with 7 Li (Li–F–Li 117 to 147°) and 2 Mn. Through its 6 F, each Mn shares edges with 4 Li, and corners with 8 Li and 2 Mn (Mn–F–Mn 128°).", "Learned potentials relaxed some other structures of this formula and put them higher, and DFT didn't calculate them, so one may still be lower. The nearest is in space group F-43m, and is estimated to lie about 35 meV per atom higher.", "The relaxed crystal is itself among the listed phases, one from Alexandria.", "Its opposed Mn moments are equal, as in an antiferromagnet, and it counts as ferrimagnetic only because no symmetry relates their sites.", "Occupations of the d shells' natural orbitals, out of 1 for each spin, with U = 1.7 eV on Mn: Mn1, majority 1.00 × 2, 0.99 × 2, 0.34 and minority 0.21, 0.13, 0.08, 0.07, 0.05; Mn2, majority 1.00 × 2, 0.99, 0.98, 0.36 and minority 0.22, 0.12, 0.09, 0.06 × 2.", "The electrons with a U may settle in several states, and this is the lowest that a search found in this cell.", "The band gap is indirect, from the zone-boundary point k = (0.5, 0.5, 0.5) to the zone-boundary point k = (0.5, 0, 0). Both edges of the gap belong to the spin of the positive moments. The least direct gap within one spin lies at the zone-boundary point k = (0.5, 0.5, 0). Here k is in the reciprocal axes of the conventional cell."]}, "run_times": {"relaxation_and_ground_state": ["The learned potential PET-OMat, first guess at the structure, which DFT may not use (24 atoms): 12 s on 4 vCPUs (Intel Xeon).", "r²SCAN+U single point, 26 runs (spin-polarised): from 8 s (24 atoms, 36 k-points, light settings) to 58 s (48 atoms, 105 k-points) on 16 vCPUs (Intel Xeon), summing to 8.4 min.", "r²SCAN+U search for the lowest filling of the orbitals, 2 runs (24 atoms, 12 k-points, spin-polarised, light settings): 20 to 38 s each on 4 vCPUs (Intel Xeon).", "r²SCAN+U relaxation (24 atoms, 36 k-points, spin-polarised, 7 steps): 14 s on 16 vCPUs (AMD EPYC).", "r²SCAN+U single point with band energies, 2 runs (24 atoms, 210 k-points, spin-polarised): 40 s (bands at 157 k-points) and 45 s (bands at 59 k-points) on 16 vCPUs (Intel Xeon).", "Together these used 2.8 vCPU-hours."]}}